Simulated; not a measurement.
{"material": "ScRh on CdSe(0001)", "family": "metallic compounds on III–V and II–VI semiconductors", "design": {"semiconductor": "CdSe", "face": "(0001)", "contact": "ScRh"}, "name": "ScRh on CdSe(0001)", "semiconductor": "CdSe", "semiconductor_face": "(0001)", "contact": "ScRh", "contact_structure": "relaxed from COD 2310892", "contact_space_group": "Pm-3m", "spin": "none, so any magnetic order is left out", "terminating_element": null, "segregated_element": null, "method": "Periodic cells of alternating semiconductor and contact, each with two interfaces and its own orientation of the contact, which takes the strain. The learned potential PET-MAD chose each cell's endings and arrangement. Our DFT code then relaxed all but the semiconductor's middle in r²SCAN (PAW, 480 eV). A barrier joins r²SCAN's Fermi level to the bulk's HSE06 band edges through the electrostatic potential in that middle, with spin–orbit coupling in the valence edge. It is the named face's, and the interface energy is the mean of that face's and the opposite one's. The interface energy is against the bulk semiconductor and the strained contact, whose strain energy is the learned potential's, at the chemical potentials given, which are in the middle of any range that is left free, and against the pure element for any added atoms. That with no reservoir has each cell at the potentials that favour it least, of those that the two crystals allow. A relaxation has settled once its forces are under 0.12 eV/Å and the next step promises under 0.03 eV, or once they are under 0.35 eV/Å and two steps have gained under 0.03 eV.", "check_against_measurements": {"summary": "This method failed its comparison with measurements on such contacts. Against 47 published barriers of cleanly laid contacts on III–V crystals, nearly all pure metals and two on an antimony-covered face, it was 0.30 eV off (root mean square), and 0.19 eV too low on average. The difference between two contacts on one crystal was 0.22 eV off, which is worse than the 0.17 eV of predicting none, though the difference between two semiconductors under one metal did beat that. These compounds, the ordered alloys and interface energies are unchecked. So these values are this method's, and aren't known to be a real contact's.", "properties": {}}, "notes": ["on this polar face the barrier is rough, as the potential's slope in the semiconductor's middle is followed in a straight line to the face", "every interface is clean and at 0 K; the search lets the outer 3 to 4 Å of each crystal mix, which for a reactive metal can take up most or all of the contact, as that may be only 11 Å thick", "the search is short and can miss the lowest arrangement, and the barriers have no image lowering or band bending", "the k-mesh is shifted to leave out the zone's centre, so states at a band's very edge aren't sampled; a negative barrier means that the Fermi level lies in the band, and its size is rough", "VASP supplied the band edges' small steps from the k-mesh to the true extrema, and the spin–orbit shift", "the search could add or remove outer atoms, so the element that meets the contact needn't be the one that usually ends this face", "the comparison with measurements above has no II–VI crystal; in a separate one, electron barriers on ZnS, ZnTe and CdTe were nearly 0.4 eV too low"], "caution": "Some of these results are doubtful; see the notes after them.", "electron_barrier_eV": -0.57, "hole_barrier_eV": 1.99, "hse06_band_gap_eV": 1.41, "interface_energy_J_per_m2": -0.24, "interface_energy_with_no_reservoir_J_per_m2": 1.05, "values_are": "means over the cells", "cells_without_a_result": 0, "barrier_standard_error_eV": 0.27, "barrier_standard_error_is": "from these cells' scatter", "chemical_potentials_against_the_elements_eV": {"Cd": -0.76, "Se": -0.76, "Sc": -1.09, "Rh": -1.09}, "cells": [{"contact_face": "(100)", "contact_strains_percent": [-0.5, -4.3], "area_angstrom2": 98.1, "formula": "Cd42Rh40Sc49Se49", "electron_barrier_eV": -0.3, "hole_barrier_eV": 1.72, "interface_energy_J_per_m2": -0.26, "rough_electron_barrier_at_the_opposite_face_eV": -0.19, "k_mesh": [4, 2, 1], "largest_force_eV_per_angstrom": 0.113, "relaxation_settled": true, "thickest_mixed_layer_angstrom": 3.2, "contact_atoms": 89, "contact_atoms_over_3.6_angstrom_from_the_semiconductors": 53, "structure_from_the_learned_potential": {"lattice_angstrom": [[-8.692, 0.0, 0.0], [2.173, -11.292, 0.0], [2.383, -1.36, 41.712]], "species": ["Sc", "Sc", "Sc", "Sc", "Sc", "Sc", "Sc", "Sc", "Sc", "Sc", "Rh", "Rh", "Rh", "Rh", "Rh", "Rh", "Rh", "Rh", "Rh", "Rh", "Se", "Sc", "Cd", "Sc", "Sc", "Sc", "Sc", "Sc", "Sc", "Sc", "Se", "Se", "Se", "Se", "Se", "Se", "Cd", "Cd", "Cd", "Sc", "Cd", "Cd", "Se", "Se", "Se", "Se", "Se", "Se", "Cd", "Cd", "Cd", "Cd", "Cd", "Cd", "Se", "Se", "Se", "Se", "Se", "Se", "Cd", "Cd", "Cd", "Cd", "Cd", "Cd", "Se", "Se", "Se", "Se", "Se", "Se", "Cd", "Cd", "Cd", "Cd", "Cd", "Cd", "Se", "Se", "Se", "Se", "Se", "Se", "Cd", "Cd", "Cd", "Cd", "Cd", "Cd", "Se", "Se", "Se", "Se", "Se", "Se", "Cd", "Cd", "Cd", "Cd", "Cd", "Cd", "Se", "Se", "Se", "Se", "Se", "Se", "Cd", "Cd", "Cd", "Cd", "Cd", "Cd", "Se", "Se", "Se", "Se", "Se", "Se", "Sc", "Sc", "Sc", "Sc", "Sc", "Sc", "Sc", "Sc", "Sc", "Sc", "Rh", "Rh", "Rh", "Rh", "Rh", "Rh", "Rh", "Rh", "Rh", "Rh", "Sc", "Sc", "Sc", "Sc", "Sc", "Sc", "Sc", "Sc", "Sc", "Sc", "Rh", "Rh", "Rh", "Rh", "Rh", "Rh", "Rh", "Rh", "Rh", "Rh", "Sc", "Sc", "Sc", "Sc", "Sc", "Sc", "Sc", "Sc", "Sc", "Sc", "Rh", "Rh", "Rh", "Rh", "Rh", "Rh", "Rh", "Rh", "Rh", "Rh"], "cartesian_positions_angstrom": [[-5.258, -5.211, -18.228], [-5.253, -9.775, -18.208], [-3.048, -7.523, -18.192], [1.224, -7.521, -18.19], [-0.902, -5.216, -18.167], [-7.452, -2.945, -18.129], [-0.944, -0.738, -18.103], [-3.064, -2.914, -18.098], [-0.933, -9.792, -18.096], [-5.24, -0.7, -18.09], [-3.098, -5.192, -16.658], [-7.406, -5.237, -16.602], [-5.288, -7.528, -16.579], [1.196, -9.76, -16.538], [-5.265, -2.905, -16.453], [-7.442, -0.752, -16.441], [-0.895, -7.533, -16.43], [-3.056, -9.738, -16.424], [-0.908, -2.949, -16.429], [-3.112, -0.73, -16.304], [-5.162, -5.242, -15.193], [-5.406, -9.712, -15.05], [-0.942, -5.317, -14.921], [-3.165, -7.279, -14.9], [-0.815, -0.859, -14.804], [1.406, -7.221, -14.745], [-5.463, -0.708, -14.71], [-0.806, -9.568, -14.65], [-3.287, -3.231, -14.564], [-7.195, -3.446, -14.6], [-3.118, -0.685, -13.497], [-3.421, -9.48, -13.294], [-0.795, -3.128, -13.263], [1.806, -9.435, -12.892], [-2.941, -6.11, -12.495], [-7.003, -5.852, -12.447], [-7.545, -0.734, -12.057], [-0.539, -7.424, -11.962], [-5.536, -2.826, -12.026], [-5.045, -7.628, -11.935], [-2.952, -3.556, -11.457], [-1.19, -10.056, -11.428], [-8.649, -0.073, -9.546], [-4.458, -7.586, -9.375], [-6.432, -3.686, -9.444], [-2.139, -11.294, -9.318], [-0.05, -7.523, -9.256], [-2.115, -3.804, -9.043], [-6.606, -8.91, -8.425], [0.195, -5.021, -8.416], [-2.224, -8.778, -8.372], [-4.406, -5.024, -8.391], [-6.567, -1.275, -8.382], [-2.105, -1.221, -8.405], [-6.519, -8.782, -5.757], [0.0, -5.018, -5.757], [-2.173, -8.782, -5.757], [-4.346, -5.018, -5.757], [-6.519, -1.255, -5.757], [-2.173, -1.255, -5.757], [-4.346, -7.528, -4.877], [-6.519, -3.764, -4.877], [0.0, -7.528, -4.877], [-2.173, -3.764, -4.877], [-4.346, 0.0, -4.877], [0.0, 0.0, -4.877], [-4.346, -7.528, -2.212], [-6.519, -3.764, -2.212], [0.0, -7.528, -2.212], [-2.173, -3.764, -2.212], [-4.346, 0.0, -2.212], [0.0, 0.0, -2.212], [-6.519, -8.782, -1.332], [0.0, -5.018, -1.332], [-2.173, -8.782, -1.332], [-4.346, -5.018, -1.332], [-6.519, -1.255, -1.332], [-2.173, -1.255, -1.332], [-6.519, -8.782, 1.332], [0.0, -5.018, 1.332], [-2.173, -8.782, 1.332], [-4.346, -5.018, 1.332], [-6.519, -1.255, 1.332], [-2.173, -1.255, 1.332], [-4.346, -7.528, 2.212], [-6.519, -3.764, 2.212], [0.0, -7.528, 2.212], [-2.173, -3.764, 2.212], [-4.346, 0.0, 2.212], [0.0, 0.0, 2.212], [-4.346, -7.528, 4.877], [-6.519, -3.764, 4.877], [0.0, -7.528, 4.877], [-2.173, -3.764, 4.877], [-4.346, 0.0, 4.877], [0.0, 0.0, 4.877], [-6.519, -8.782, 5.757], [0.0, -5.018, 5.757], [-2.173, -8.782, 5.757], [-4.346, -5.018, 5.757], [-6.519, -1.255, 5.757], [-2.173, -1.255, 5.757], [-6.672, -8.801, 8.471], [-0.093, -4.999, 8.397], [-2.325, -8.8, 8.471], [-4.439, -5.0, 8.397], [-6.238, -1.258, 8.45], [-1.892, -1.258, 8.45], [-2.271, -3.751, 9.23], [-6.617, -3.75, 9.23], [-1.852, -11.268, 9.314], [-6.198, -11.268, 9.314], [-4.517, -7.496, 9.252], [-0.17, -7.495, 9.254], [-4.987, -6.99, 11.867], [-0.642, -6.987, 11.868], [-2.804, -3.983, 11.873], [-7.148, -3.983, 11.871], [-5.188, -11.11, 11.916], [-0.843, -11.109, 11.915], [-7.203, -6.59, 13.551], [-0.682, -4.354, 13.559], [-2.86, -6.591, 13.554], [-5.028, -4.352, 13.562], [-7.228, -2.033, 13.667], [-2.882, -2.033, 13.668], [-0.713, -8.905, 13.68], [-5.059, -8.906, 13.68], [1.444, -11.114, 13.71], [-2.901, -11.114, 13.711], [-0.703, -2.09, 15.191], [-5.049, -2.09, 15.197], [1.468, -8.849, 15.205], [-2.878, -8.849, 15.207], [-7.22, -4.369, 15.261], [-0.703, -6.568, 15.266], [-5.048, -6.568, 15.267], [-2.875, -4.368, 15.265], [-0.706, -11.117, 15.388], [-5.051, -11.117, 15.389], [-0.701, -4.348, 16.95], [-7.221, -6.588, 16.948], [-5.048, -4.348, 16.952], [-2.875, -6.588, 16.95], [-7.222, -2.1, 16.974], [-0.704, -8.838, 16.977], [-2.875, -2.1, 16.975], [-5.049, -8.838, 16.979], [1.469, -11.118, 17.006], [-2.876, -11.118, 17.006], [-5.049, -6.59, 18.619], [-5.049, -2.09, 18.6], [-7.222, -4.34, 18.608], [-0.702, -6.59, 18.618], [-2.876, -8.85, 18.602], [-5.051, -11.118, 18.632], [-0.703, -2.09, 18.588], [-2.875, -4.34, 18.618], [1.47, -8.85, 18.597], [-0.703, -11.118, 18.626], [-7.223, -6.591, 20.252], [-7.224, -2.086, 20.274], [-0.704, -4.337, 20.268], [-2.874, -6.59, 20.25], [-5.05, -8.853, 20.259], [1.471, -11.12, 20.273], [-2.875, -2.087, 20.275], [-5.048, -4.334, 20.268], [-0.702, -8.85, 20.256], [-2.878, -11.12, 20.262], [-5.052, -6.586, 21.892], [-5.051, -2.09, 21.916], [-7.226, -4.332, 21.884], [-0.694, -6.584, 21.9], [-2.874, -8.856, 21.894], [-5.062, -11.128, 21.899], [-0.706, -2.08, 21.897], [-2.872, -4.32, 21.917], [1.468, -8.861, 21.889], [-0.696, -11.12, 21.872]]}, "structure_relaxed_in_r2scan": {"lattice_angstrom": [[-8.692, 0.0, 0.0], [2.173, -11.292, 0.0], [2.375, -1.364, 41.792]], "species": ["Sc", "Sc", "Sc", "Sc", "Sc", "Sc", "Sc", "Sc", "Sc", "Sc", "Rh", "Rh", "Rh", "Rh", "Rh", "Rh", "Rh", "Rh", "Rh", "Rh", "Se", "Sc", "Cd", "Sc", "Sc", "Sc", "Sc", "Sc", "Sc", "Sc", "Se", "Se", "Se", "Se", "Se", "Se", "Cd", "Cd", "Cd", "Sc", "Cd", "Cd", "Se", "Se", "Se", "Se", "Se", "Se", "Cd", "Cd", "Cd", "Cd", "Cd", "Cd", "Se", "Se", "Se", "Se", "Se", "Se", "Cd", "Cd", "Cd", "Cd", "Cd", "Cd", "Se", "Se", "Se", "Se", "Se", "Se", "Cd", "Cd", "Cd", "Cd", "Cd", "Cd", "Se", "Se", "Se", "Se", "Se", "Se", "Cd", "Cd", "Cd", "Cd", "Cd", "Cd", "Se", "Se", "Se", "Se", "Se", "Se", "Cd", "Cd", "Cd", "Cd", "Cd", "Cd", "Se", "Se", "Se", "Se", "Se", "Se", "Cd", "Cd", "Cd", "Cd", "Cd", "Cd", "Se", "Se", "Se", "Se", "Se", "Se", "Sc", "Sc", "Sc", "Sc", "Sc", "Sc", "Sc", "Sc", "Sc", "Sc", "Rh", "Rh", "Rh", "Rh", "Rh", "Rh", "Rh", "Rh", "Rh", "Rh", "Sc", "Sc", "Sc", "Sc", "Sc", "Sc", "Sc", "Sc", "Sc", "Sc", "Rh", "Rh", "Rh", "Rh", "Rh", "Rh", "Rh", "Rh", "Rh", "Rh", "Sc", "Sc", "Sc", "Sc", "Sc", "Sc", "Sc", "Sc", "Sc", "Sc", "Rh", "Rh", "Rh", "Rh", "Rh", "Rh", "Rh", "Rh", "Rh", "Rh"], "cartesian_positions_angstrom": [[-5.248, -5.209, -18.259], [-5.26, -9.764, -18.244], [-3.048, -7.51, -18.222], [1.246, -7.524, -18.206], [-0.896, -5.222, -18.163], [-7.44, -2.947, -18.16], [-0.934, -0.719, -18.145], [-3.062, -2.918, -18.136], [-0.91, -9.79, -18.126], [-5.234, -0.704, -18.152], [-3.113, -5.192, -16.671], [-7.382, -5.226, -16.639], [-5.253, -7.522, -16.608], [1.207, -9.764, -16.525], [-5.26, -2.899, -16.511], [-7.434, -0.744, -16.475], [-0.887, -7.537, -16.446], [-3.047, -9.745, -16.522], [-0.907, -2.916, -16.492], [-3.106, -0.717, -16.34], [-5.164, -5.206, -15.143], [-5.336, -9.716, -15.071], [-0.93, -5.269, -14.971], [-3.157, -7.296, -14.893], [-0.851, -0.849, -14.83], [1.437, -7.201, -14.778], [-5.411, -0.65, -14.798], [-0.829, -9.599, -14.684], [-3.31, -3.237, -14.565], [-7.2, -3.374, -14.655], [-3.143, -0.688, -13.405], [-3.491, -9.486, -13.16], [-0.782, -3.116, -13.232], [1.76, -9.435, -12.986], [-2.943, -6.193, -12.45], [-7.017, -5.882, -12.439], [-7.487, -0.767, -12.204], [-0.511, -7.43, -11.902], [-5.568, -2.971, -12.018], [-5.074, -7.667, -11.913], [-2.948, -3.603, -11.496], [-1.226, -10.034, -11.413], [-8.638, -0.075, -9.587], [-4.478, -7.59, -9.327], [-6.432, -3.69, -9.413], [-2.149, -11.308, -9.272], [-0.041, -7.516, -9.181], [-2.12, -3.798, -9.046], [-6.61, -8.941, -8.432], [0.182, -5.001, -8.432], [-2.234, -8.783, -8.388], [-4.4, -5.029, -8.404], [-6.58, -1.258, -8.399], [-2.087, -1.211, -8.428], [-6.519, -8.782, -5.757], [0.0, -5.018, -5.757], [-2.173, -8.782, -5.757], [-4.346, -5.018, -5.757], [-6.519, -1.255, -5.757], [-2.173, -1.255, -5.757], [-4.346, -7.528, -4.877], [-6.519, -3.764, -4.877], [0.0, -7.528, -4.877], [-2.173, -3.764, -4.877], [-4.346, 0.0, -4.877], [0.0, 0.0, -4.877], [-4.346, -7.528, -2.212], [-6.519, -3.764, -2.212], [0.0, -7.528, -2.212], [-2.173, -3.764, -2.212], [-4.346, 0.0, -2.212], [0.0, 0.0, -2.212], [-6.519, -8.782, -1.332], [0.0, -5.018, -1.332], [-2.173, -8.782, -1.332], [-4.346, -5.018, -1.332], [-6.519, -1.255, -1.332], [-2.173, -1.255, -1.332], [-6.519, -8.782, 1.332], [0.0, -5.018, 1.332], [-2.173, -8.782, 1.332], [-4.346, -5.018, 1.332], [-6.519, -1.255, 1.332], [-2.173, -1.255, 1.332], [-4.346, -7.528, 2.212], [-6.519, -3.764, 2.212], [0.0, -7.528, 2.212], [-2.173, -3.764, 2.212], [-4.346, 0.0, 2.212], [0.0, 0.0, 2.212], [-4.346, -7.528, 4.877], [-6.519, -3.764, 4.877], [0.0, -7.528, 4.877], [-2.173, -3.764, 4.877], [-4.346, 0.0, 4.877], [0.0, 0.0, 4.877], [-6.519, -8.782, 5.757], [0.0, -5.018, 5.757], [-2.173, -8.782, 5.757], [-4.346, -5.018, 5.757], [-6.519, -1.255, 5.757], [-2.173, -1.255, 5.757], [-6.661, -8.799, 8.436], [-0.075, -5.002, 8.373], [-2.317, -8.803, 8.438], [-4.423, -5.005, 8.371], [-6.231, -1.264, 8.423], [-1.887, -1.252, 8.422], [-2.249, -3.752, 9.226], [-6.595, -3.761, 9.243], [-1.857, -11.272, 9.323], [-6.199, -11.27, 9.317], [-4.499, -7.504, 9.256], [-0.154, -7.504, 9.251], [-4.98, -6.992, 11.84], [-0.637, -6.996, 11.831], [-2.799, -3.971, 11.836], [-7.144, -3.989, 11.87], [-5.218, -11.11, 11.87], [-0.871, -11.109, 11.894], [-7.208, -6.589, 13.536], [-0.7, -4.365, 13.55], [-2.857, -6.587, 13.549], [-5.01, -4.362, 13.55], [-7.235, -2.03, 13.669], [-2.889, -2.038, 13.665], [-0.72, -8.891, 13.681], [-5.066, -8.901, 13.676], [1.454, -11.111, 13.712], [-2.912, -11.112, 13.718], [-0.712, -2.095, 15.216], [-5.054, -2.091, 15.231], [1.462, -8.847, 15.236], [-2.886, -8.847, 15.24], [-7.225, -4.363, 15.258], [-0.708, -6.571, 15.282], [-5.056, -6.572, 15.274], [-2.884, -4.362, 15.284], [-0.709, -11.114, 15.364], [-5.053, -11.115, 15.378], [-0.706, -4.353, 16.942], [-7.226, -6.582, 16.942], [-5.055, -4.352, 16.948], [-2.882, -6.582, 16.946], [-7.228, -2.094, 16.967], [-0.706, -8.838, 16.978], [-2.877, -2.098, 16.974], [-5.055, -8.839, 16.981], [1.466, -11.114, 16.995], [-2.879, -11.117, 17.0], [-5.055, -6.592, 18.636], [-5.052, -2.092, 18.619], [-7.224, -4.338, 18.625], [-0.7, -6.591, 18.633], [-2.879, -8.846, 18.618], [-5.055, -11.117, 18.635], [-0.709, -2.092, 18.602], [-2.879, -4.336, 18.632], [1.466, -8.846, 18.619], [-0.707, -11.115, 18.64], [-7.224, -6.59, 20.296], [-7.23, -2.08, 20.284], [-0.704, -4.34, 20.295], [-2.875, -6.585, 20.268], [-5.052, -8.851, 20.288], [1.466, -11.116, 20.292], [-2.876, -2.087, 20.295], [-5.052, -4.341, 20.299], [-0.705, -8.847, 20.283], [-2.882, -11.118, 20.284], [-5.05, -6.59, 21.936], [-5.056, -2.088, 21.939], [-7.229, -4.331, 21.939], [-0.698, -6.583, 21.936], [-2.877, -8.848, 21.919], [-5.065, -11.125, 21.918], [-0.703, -2.078, 21.914], [-2.873, -4.324, 21.948], [1.473, -8.857, 21.936], [-0.698, -11.118, 21.926]]}}, {"contact_face": "(111)", "contact_strains_percent": [-4.3, -4.3], "area_angstrom2": 49.1, "formula": "Cd21Rh17Sc21Se26", "electron_barrier_eV": -0.84, "hole_barrier_eV": 2.26, "interface_energy_J_per_m2": -0.22, "rough_electron_barrier_at_the_opposite_face_eV": -0.17, "depth_of_the_deepest_atom_whose_bonding_differs_from_the_bulks_angstrom": 4.1, "k_mesh": [4, 4, 1], "largest_force_eV_per_angstrom": 0.106, "relaxation_settled": true, "thickest_mixed_layer_angstrom": 3.4, "contact_atoms": 38, "contact_atoms_over_3.6_angstrom_from_the_semiconductors": 21, "structure_from_the_learned_potential": {"lattice_angstrom": [[0.0, 7.528, 0.0], [-6.519, -3.764, 0.0], [-0.695, 2.337, 40.618]], "species": ["Rh", "Rh", "Rh", "Sc", "Sc", "Sc", "Rh", "Rh", "Se", "Cd", "Cd", "Sc", "Se", "Se", "Se", "Sc", "Cd", "Se", "Se", "Se", "Cd", "Cd", "Cd", "Se", "Se", "Se", "Cd", "Cd", "Cd", "Se", "Se", "Se", "Cd", "Cd", "Cd", "Se", "Se", "Se", "Cd", "Cd", "Cd", "Se", "Se", "Se", "Cd", "Cd", "Cd", "Se", "Se", "Se", "Cd", "Cd", "Cd", "Sc", "Se", "Se", "Se", "Se", "Sc", "Sc", "Sc", "Rh", "Rh", "Rh", "Sc", "Sc", "Sc", "Rh", "Rh", "Rh", "Sc", "Sc", "Sc", "Rh", "Rh", "Rh", "Sc", "Sc", "Sc", "Rh", "Rh", "Rh", "Sc", "Sc", "Sc"], "cartesian_positions_angstrom": [[-0.39, 5.874, -18.348], [-4.821, -1.644, -18.337], [-2.594, 2.187, -18.313], [-0.562, 0.683, -17.214], [-4.56, 0.8, -17.12], [-2.632, 4.977, -17.084], [-0.516, 3.389, -16.657], [-4.698, 3.375, -16.426], [-2.634, -0.188, -15.415], [-5.246, -1.679, -15.128], [-0.091, 5.554, -15.038], [-2.178, 2.401, -15.003], [-4.2, 3.55, -13.877], [-0.506, 2.089, -12.897], [-1.193, 5.829, -12.603], [-6.016, 3.741, -11.945], [-0.072, 4.018, -11.129], [-4.429, -0.022, -9.514], [-6.46, -3.79, -9.327], [-2.157, 3.704, -9.348], [-6.501, -1.278, -8.335], [-2.184, 6.179, -8.451], [-4.31, 2.38, -8.393], [-6.519, -1.255, -5.757], [-2.173, 6.273, -5.757], [-4.346, 2.509, -5.757], [-4.346, 0.0, -4.877], [0.0, 0.0, -4.877], [-2.173, 3.764, -4.877], [-4.346, 0.0, -2.212], [0.0, 0.0, -2.212], [-2.173, 3.764, -2.212], [-6.519, -1.255, -1.332], [-2.173, 6.273, -1.332], [-4.346, 2.509, -1.332], [-6.519, -1.255, 1.332], [-2.173, 6.273, 1.332], [-4.346, 2.509, 1.332], [-4.346, 0.0, 2.212], [0.0, 0.0, 2.212], [-2.173, 3.764, 2.212], [-4.346, 0.0, 4.877], [0.0, 0.0, 4.877], [-2.173, 3.764, 4.877], [-6.519, -1.255, 5.757], [-2.173, 6.273, 5.757], [-4.346, 2.509, 5.757], [-6.528, -1.295, 8.344], [-1.996, 6.358, 8.776], [-4.285, 2.466, 8.493], [-4.428, -0.036, 9.295], [-2.106, 3.659, 9.336], [-6.125, -3.577, 9.662], [-2.142, 6.167, 11.499], [-4.898, -1.748, 11.495], [-1.567, 3.674, 12.058], [-6.124, 2.764, 12.26], [-3.041, 0.791, 12.61], [-0.61, 1.257, 13.268], [-5.558, 0.412, 13.344], [-3.651, 4.421, 13.641], [-3.307, -0.702, 14.662], [-5.512, 3.207, 14.742], [-1.107, 3.293, 14.758], [-3.267, 1.858, 15.464], [-1.139, 5.778, 15.523], [-5.482, -1.768, 15.757], [-5.455, 0.73, 16.517], [-3.302, 4.443, 16.514], [-1.126, 0.718, 16.557], [-5.458, 3.19, 17.521], [-1.147, 3.237, 17.525], [-3.276, -0.536, 17.526], [-3.294, 1.968, 18.446], [-5.464, -1.793, 18.513], [-1.128, 5.731, 18.464], [-1.102, 0.713, 19.459], [-3.301, 4.491, 19.45], [-5.482, 0.702, 19.457], [-5.453, 3.213, 20.416], [-1.142, 3.209, 20.415], [-3.293, -0.506, 20.405], [-3.31, 1.978, 21.31], [-5.435, -1.8, 21.439], [-1.139, 5.73, 21.383]]}, "structure_relaxed_in_r2scan": {"lattice_angstrom": [[0.0, 7.528, 0.0], [-6.519, -3.764, 0.0], [-0.691, 2.346, 40.663]], "species": ["Rh", "Rh", "Rh", "Sc", "Sc", "Sc", "Rh", "Rh", "Se", "Cd", "Cd", "Sc", "Se", "Se", "Se", "Sc", "Cd", "Se", "Se", "Se", "Cd", "Cd", "Cd", "Se", "Se", "Se", "Cd", "Cd", "Cd", "Se", "Se", "Se", "Cd", "Cd", "Cd", "Se", "Se", "Se", "Cd", "Cd", "Cd", "Se", "Se", "Se", "Cd", "Cd", "Cd", "Se", "Se", "Se", "Cd", "Cd", "Cd", "Sc", "Se", "Se", "Se", "Se", "Sc", "Sc", "Sc", "Rh", "Rh", "Rh", "Sc", "Sc", "Sc", "Rh", "Rh", "Rh", "Sc", "Sc", "Sc", "Rh", "Rh", "Rh", "Sc", "Sc", "Sc", "Rh", "Rh", "Rh", "Sc", "Sc", "Sc"], "cartesian_positions_angstrom": [[-0.4, 5.873, -18.345], [-4.816, -1.659, -18.346], [-2.606, 2.175, -18.31], [-0.595, 0.68, -17.211], [-4.532, 0.761, -17.103], [-2.63, 4.987, -17.094], [-0.5, 3.379, -16.645], [-4.661, 3.352, -16.402], [-2.636, -0.217, -15.363], [-5.29, -1.714, -15.113], [-0.1, 5.584, -15.09], [-2.228, 2.395, -15.051], [-4.165, 3.611, -13.829], [-0.628, 2.032, -12.852], [-1.14, 5.823, -12.594], [-5.981, 3.769, -11.952], [-0.01, 3.987, -11.21], [-4.416, -0.026, -9.5], [-6.442, -3.79, -9.296], [-2.142, 3.704, -9.349], [-6.5, -1.278, -8.353], [-2.175, 6.184, -8.486], [-4.288, 2.395, -8.414], [-6.519, -1.255, -5.757], [-2.173, 6.273, -5.757], [-4.346, 2.509, -5.757], [-4.346, 0.0, -4.877], [0.0, 0.0, -4.877], [-2.173, 3.764, -4.877], [-4.346, 0.0, -2.212], [0.0, 0.0, -2.212], [-2.173, 3.764, -2.212], [-6.519, -1.255, -1.332], [-2.173, 6.273, -1.332], [-4.346, 2.509, -1.332], [-6.519, -1.255, 1.332], [-2.173, 6.273, 1.332], [-4.346, 2.509, 1.332], [-4.346, 0.0, 2.212], [0.0, 0.0, 2.212], [-2.173, 3.764, 2.212], [-4.346, 0.0, 4.877], [0.0, 0.0, 4.877], [-2.173, 3.764, 4.877], [-6.519, -1.255, 5.757], [-2.173, 6.273, 5.757], [-4.346, 2.509, 5.757], [-6.516, -1.256, 8.317], [-1.976, 6.39, 8.737], [-4.278, 2.472, 8.463], [-4.392, -0.033, 9.281], [-2.106, 3.706, 9.305], [-6.125, -3.554, 9.62], [-2.107, 6.157, 11.527], [-4.859, -1.737, 11.44], [-1.538, 3.657, 11.982], [-6.074, 2.793, 12.222], [-3.039, 0.805, 12.631], [-0.598, 1.28, 13.246], [-5.58, 0.426, 13.35], [-3.636, 4.368, 13.587], [-3.318, -0.782, 14.594], [-5.506, 3.173, 14.732], [-1.113, 3.285, 14.788], [-3.274, 1.826, 15.453], [-1.144, 5.781, 15.497], [-5.494, -1.776, 15.731], [-5.46, 0.713, 16.531], [-3.319, 4.438, 16.524], [-1.128, 0.698, 16.567], [-5.451, 3.185, 17.521], [-1.164, 3.235, 17.532], [-3.278, -0.564, 17.518], [-3.297, 1.951, 18.453], [-5.47, -1.796, 18.535], [-1.129, 5.723, 18.49], [-1.104, 0.699, 19.473], [-3.314, 4.492, 19.488], [-5.488, 0.701, 19.473], [-5.458, 3.211, 20.454], [-1.146, 3.205, 20.43], [-3.296, -0.519, 20.425], [-3.303, 1.966, 21.325], [-5.448, -1.8, 21.491], [-1.139, 5.73, 21.443]]}}], "notes_on_the_results": {"notes": ["in cells 1 and 2 the two interfaces together are rich in the semiconductor's anions, as the search could choose among a face's endings and add atoms; a real contact with fewer to draw on could have another barrier", "at electron barriers under 0.16 eV the Fermi level is inside r²SCAN's own conduction band, whose electrons may hold the barrier up", "in all of its cells the two crystals have mixed, so the interface isn't abrupt: the barrier there is that of the mixed layer found, and not of the contact's own crystal and face, and the interface energy includes the heat of that reaction, as far as this thin cell and short search let it go", "the search could add or remove atoms at the chemical potentials given, as if from a reservoir, and the interface energy includes what that gained; had the two crystals been their only source, with pure elements left over, the same cells would give 1.05 J/m², or less if those elements reacted in turn", "the calculated gap is 0.2 to 0.4 eV narrower than the measured one"]}, "run_times": ["structure search with the learned potential PET-MAD, 2 runs (85 to 180 atoms): 412 to 1,405 s each on 16 vCPUs (AMD EPYC).", "r²SCAN relaxation in our DFT code (180 atoms): 222 s on 60 vCPUs (AMD EPYC).", "r²SCAN single point in our DFT code (180 atoms): 429 s on 60 vCPUs (AMD EPYC).", "r²SCAN relaxation in our DFT code (85 atoms): 155 s on 16 vCPUs (Intel Xeon).", "r²SCAN single point in our DFT code (85 atoms): 132 s on 16 vCPUs (AMD EPYC)."]}